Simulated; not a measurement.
{"step": "MoO2(CH3)Br* → MoO2Br* + CH3*", "face": "Mo(110)", "about": "Part of a network of reactions for the thermal atomic layer deposition of Mo on itself. The slab was cut from the crystal at rev-vdW-DF2's lattice (a = 3.149 Å), and is 6.7 Å thick, with its lowest 50% of atoms held. In rev-vdW-DF2's tests of this slab with Cl, CO and an adatom, a finer k-mesh than the energies' moved an energy of adsorption by up to 0.03 eV (1.5%), a wider cell (where the site was the same) by 0.02 eV (0.8%), and more held layers by 0.02 eV (0.9%), where the percentages are of those energies' mean size. ", "method": "Plane-wave PAW DFT in our DFT code. rev-vdW-DF2 made the structures and vibrations, from starts that learned potentials proposed, and r²SCAN+rVV10, optB88-vdW and RPBE are single points on those structures. optB88-vdW is close kin to rev-vdW-DF2, so their agreement shows little, and RPBE has no dispersion, so it binds large fragments too weakly. A star marks what is adsorbed. Each fragment is alone in its cell on a clean face, where a film that grows is crowded and rough. Energies are electronic, with no zero-point energy unless they say so. The slab is Mo64, with its lowest 32 atoms held, in a cell of 1.12 nm² by 22.5 Å, with a dipole correction. Its k-mesh is 2×2 shifted for structures and 3×3 for energies, which are extrapolated from a Gaussian smearing of 0.2 eV. Each energy had a search for lower electronic states. rev-vdW-DF2's also tested for a magnet, and the other methods have spin only where it found one. Wavenumbers are with the slab held still, so by the reduced mass the stretch of a bond to one of its atoms is too low, by up to about half where that atom is much the lighter. Reactants and products are each at their lowest found, and apart, from runs that aren't among those timed here. Atoms count as bonded within 1.22 times the sum of their covalent radii plus 0.1 Å, and hollows of different stacking aren't told apart.", "search": "The learned potential PET-MAD began 18 scans and 40 guesses with the bonds half made, and refined the lowest, which it also tried at 24 other places. Another learned potential climbed from 32 copies of the lowest tops. DFT tried 2 of the lowest paths, and a lower one may exist. Moves between sites and conformers are taken to be faster than the step. One calculator jumped between all these structures, which is the likely cause of any warning on its trajectory's energy.", "known_errors": ["Against 15 barriers of small molecules on Ru, Rh, Ir and NiAl, derived from measurements (three are those of functionals that match molecular beams, one of them RPBE), the mean absolute error was 0.41 eV (46% of the mean size) in rev-vdW-DF2, 0.50 (55%) in r²SCAN+rVV10, 0.35 (39%) in optB88-vdW and 0.16 (18%) in RPBE. On average rev-vdW-DF2 put the 7 from the gas 0.56 eV (77%) too low, the 5 splittings on the surface 0.29 eV (31%) too low and the 3 recombinations 0.28 eV (22%) too high. In rev-vdW-DF2, 29 differences between them of over 0.2 eV (0.87 on average) were 58% off, and 86% had the right sign. So rev-vdW-DF2 missed our pass mark (0.2 eV and 25%, with differences under 50% off and 85% right in sign). RPBE met it. Trends between faces are barely tested. No measured case had a halogen, a precursor or a large ligand, or was on Mo or a silicide.", "In all 26 whole reactions that were checked against tabulated enthalpies (of metal halides, carbonyls and RuO₄), all four methods put the way from the gaseous precursor to the film too far uphill, by a mean 1.6 to 1.9 eV a molecule (47% to 57% of the mean size). Their spread doesn't show this error, and how it's shared among the steps is unknown.", "A random 162 steps were searched again on PET-MAD alone, about three times as hard and from another seed. In rev-vdW-DF2 its top was over 0.1 eV lower (about 14% of a typical barrier) in 24, and that much higher in 11. Only 10 of the lower ones were converged saddles that lead to the products, and those were at most 0.5 eV lower.", "As a test of the program alone, VASP made r²SCAN+rVV10 single points on the same structures for 1099 steps of smaller fragments without spin. Its barriers differed from our DFT code's by a mean 0.004 eV (0.6% of their mean size), and by at most 0.03."], "outcome": "The top is a saddle that was converged on DFT's forces, with a negative curvature along its mode. DFT relaxations from its two sides gave the structures before and after it. Those could stop at 0.05 eV/Å, so either may be a shelf and no true minimum.", "top_above_the_reactants_eV": {"rev-vdW-DF2": 0.31, "r²SCAN+rVV10": 0.36, "optB88-vdW": 0.34, "RPBE": 0.41, "range": "0.10 eV, 28% of their mean size (0.05 eV without RPBE)"}, "reaction_energy_eV": {"rev-vdW-DF2": -0.28, "r²SCAN+rVV10": -0.29, "optB88-vdW": -0.29, "RPBE": -0.32, "range": "0.04 eV, 14% of their mean size (0.01 eV without RPBE)", "signs": "agree"}, "rates": {"about": "By transition-state theory, at kT/h over the highest in free energy of the top and the two sides, with no tunnelling, diffusion or count of equivalent paths. Where two fragments meet, a constant is per site, and is to be multiplied by both coverages. The adsorbate's atoms vibrate harmonically on a rigid slab, with imaginary modes and those under 50 cm⁻¹ raised to that, which understates the entropy of what is loosely bound.", "°C": [200, 300, 400], "forward": {"rev-vdW-DF2_zero_point_change_to_the_top_eV": -0.06, "rev-vdW-DF2_prefactor_over_the_top_at_300_°C_per_s": "5.4e+12", "log10_rate_constant_per_s": {"rev-vdW-DF2": [10.0, 10.5, 10.8], "r²SCAN+rVV10": [9.5, 10.1, 10.5], "optB88-vdW": [9.6, 10.2, 10.6], "RPBE": [8.9, 9.6, 10.1], "range": [1.1, 0.9, 0.7], "range_without_RPBE": [0.5, 0.4, 0.3]}}, "backward": {"rev-vdW-DF2_zero_point_change_to_the_top_eV": -0.02, "rev-vdW-DF2_prefactor_over_the_top_at_300_°C_per_s": "4.4e+12", "log10_rate_constant_per_s": {"rev-vdW-DF2": [6.6, 7.7, 8.4], "r²SCAN+rVV10": [5.9, 7.1, 8.0], "optB88-vdW": [6.1, 7.2, 8.1], "RPBE": [5.0, 6.4, 7.3], "range": [1.6, 1.3, 1.1], "range_without_RPBE": [0.7, 0.6, 0.4]}}}, "in_rev-vdW-DF2": {"apart": {"MoO2(CH3)Br*": "Mo to 4 Mo; Br to 3 Mo; C to 1 Mo; H to 1 Mo; O to 3 Mo (×2)", "MoO2Br*": "Mo to 4 Mo; Br to 1 Mo; O to 3 Mo (×2)", "CH3*": "C to 3 Mo"}, "along_the_path": {"before": {"eV_against_the_top_on_the_structures_mesh": -0.27, "parting_Mo1–C3_Å": 2.44, "bonded": "Mo to 4 Mo; Br to 3 Mo; C to 2 Mo; H to 1 Mo; O to 3 Mo; O to 2 Mo"}, "top": {"eV_against_the_top_on_the_structures_mesh": 0.0, "parting_Mo1–C3_Å": 2.99, "bonded": "Mo to 4 Mo; Br to 3 Mo; C to 3 Mo; H to 1 Mo; O to 3 Mo; O to 2 Mo"}, "after": {"eV_against_the_top_on_the_structures_mesh": -0.06, "parting_Mo1–C3_Å": 3.48, "bonded": "Mo to 4 Mo; Br to 3 Mo; C to 3 Mo; H to 1 Mo; O to 3 Mo; O to 2 Mo"}}, "at_the_top": {"bonds_to_the_slab_Å": {"Mo1–Mo(s)": [2.41, 2.61, 2.63, 3.17], "Br2–Mo(s)": [2.8, 2.83, 2.83], "C3–Mo(s)": [2.35, 2.38, 2.6], "H6–Mo(s)": [2.15], "O7–Mo(s)": [2.1, 2.15, 2.19], "O8–Mo(s)": [2.04, 2.14]}, "own_bonds_Å": {"Mo1–Br2": 2.78, "C3–H4": 1.14, "C3–H5": 1.13, "C3–H6": 1.14, "Mo1–O7": 2.15, "Mo1–O8": 1.99}, "bader_charge_e": -2.38, "bader_charges_e": {"Mo1": 0.84, "Br2": -0.53, "C3": -0.49, "H4": -0.02, "H5": -0.02, "H6": 0.0, "O7": -1.1, "O8": -1.07}, "work_function_eV": {"clean": 4.84, "with_it": 4.3}, "d_band_centre_of_the_bonded_atoms_when_clean_eV": -0.21, "largest_move_of_a_slab_atom_Å": 0.16, "wavenumbers_cm-1": "133i 67 77 111 148 156 208 220 277 320 330 360 397 420 442 474 514 637 1211 1281 1348 2576 2621 2657", "structure_Å": "Mo1 0.00 0.00 1.84; Br2 -2.72 0.27 2.32; C3 -0.65 -2.92 1.84; H4 -1.64 -3.40 2.11; H5 -0.55 -2.16 2.66; H6 0.14 -3.67 2.16; O7 0.09 2.10 1.42; O8 1.99 0.00 1.70; Mo(s) -0.51 -1.44 -0.02; Mo(s) -1.38 1.32 0.06; Mo(s) 2.35 -1.28 0.14; Mo(s) 1.46 1.29 0.07; Mo(s) -3.22 -1.26 0.02; Mo(s) -4.06 1.32 0.06; Mo(s) -2.26 -3.83 0.01; Mo(s) 0.53 -3.89 0.06; Mo(s) 0.44 3.81 0.10"}}, "run_times": ["a search for a fragment's poses with the learned potential PET-MAD (72 atoms): 469 s on 16 vCPUs (AMD EPYC).", "a search for a step's saddles with the learned potential PET-MAD (72 atoms): 1,064 s on 16 vCPUs (Intel Xeon).", "rev-vdW-DF2 search for a saddle and its ends in our DFT code, with the learned potential PET-MAD choosing the steps (72 atoms): 918 s on 16 vCPUs (Intel Xeon).", "rev-vdW-DF2 relaxation of a slab in our DFT code (64 atoms): 29 s on 16 vCPUs (AMD EPYC).", "rev-vdW-DF2 single point on a slab in our DFT code, with a search for lower electronic states, 3 runs (64 to 72 atoms): 19 to 300 s each on 16 vCPUs (AMD EPYC).", "r²SCAN+rVV10 single point on a slab in our DFT code, with a search for lower electronic states, 2 runs (64 to 72 atoms): 123 to 374 s each on 16 vCPUs (AMD EPYC, Intel Xeon).", "optB88-vdW single point on a slab in our DFT code, with a search for lower electronic states, 2 runs (64 to 72 atoms): 37 to 85 s each on 16 vCPUs (AMD EPYC).", "RPBE single point on a slab in our DFT code, with a search for lower electronic states, 2 runs (64 to 72 atoms): 32 to 135 s each on 16 vCPUs (AMD EPYC, Intel Xeon).", "searches for saddles and their ends with a learned potential, and not DFT (72 atoms): 22 s on one shared H100.", "rev-vdW-DF2 force constants of an adsorbate by finite differences in our DFT code, 2 runs (72 atoms): 322 to 323 s each on 16 vCPUs (AMD EPYC)."]}